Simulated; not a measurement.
{"formula": "ZnGaON", "space_group": "Pca2_1", "property": "point defect", "of": {"defect": "Li on Zn's site"}, "method": {"name": "r²SCAN supercell at one k-point, searched from several starting structures in PBEsol, corrected for its size, and set against HSE06's band edges", "program": "VASP 6.6.1, with our DFT code for the band edges and the permittivity, and pydefect 0.10.1 for the correction", "known_error": "Twenty-four acceptors' levels were 0.26 eV from measured ones on average, and mostly too deep, and localised holes were up to 0.8 eV too deep; formation energies were 0.5 eV off for Schottky and Frenkel pairs, nearly all in halides, and a like calculation of neutral oxygen vacancies was 0.8 eV off."}, "notes": ["Charges from +1 to −1 were calculated, in a supercell of 64 atoms whose images lie 10.0 Å apart. There, at one mean-value k-point, away from Γ, VASP relaxed ten defect structures with PBEsol, and then, with r²SCAN, the best at each charge that the defect held. A relaxation stops, often at its first step in the second functional, once it is predicted to gain under 4 meV more in the first or 8 meV in the second, and that gain is counted. One that runs out of steps may have up to 50 meV left. The size correction (after Kumagai and Oba) uses a static permittivity of 9.0 to 10.6 by axis.", "The remaining notes are on the crystal's structure and ground state.", "The gap of an oxide of Zn, Cd, In or tetravalent Sn in r²SCAN is often half the real one."], "caution": "Some of these results are doubtful; see the notes after them.", "values": {"host_band_gap_eV": 2.68, "stable_charges": [0, -1], "further_charges_may_be_stable": true, "transition_levels": [{"charges": "0/-1", "above_valence_band_eV": 0.89, "below_conduction_band_eV": 1.78, "kind": "hole localised at the defect"}], "formation_energy_with_fermi_level_at_valence_band_top_eV": {"0": 2.28, "-1": 3.18}, "formation_energy_with_fermi_level_in_mid_gap_eV": 1.84, "growth_for_these_energies": {"chemical_potentials_from_elements_at_0_K_eV": {"Li": -1.82, "Zn": 0.0}, "in_equilibrium_with": ["elemental Zn", "solid GaN from the Materials Project", "solid ZnO from the Materials Project", "solid LiGaO₂ from the Materials Project", "solid ZnGa₂O₄ from the Materials Project"]}, "unpaired_electrons": {"0": 1, "-1": 0}, "capture_of_a_carrier": {"charge_before": 0, "captures": "electron", "zero_phonon_line_eV": 1.78, "relaxation_energy_eV": 0.72, "mean_phonon_energy_meV": 54, "huang_rhys_factor": 13.2, "classical_barrier_to_nonradiative_capture_eV": 0.39, "emission_peak_if_radiative_eV": 1.06, "emission_width_at_300_K_eV": 0.53}}, "structure": {"cell": {"a": 5.561, "b": 6.41, "c": 5.206}, "sites": [["Zn", "4a", 0.0792, 0.1336, 0], ["Ga", "4a", 0.0876, 0.6168, 0.0008], ["O", "4a", 0.0735, 0.1325, 0.3904], ["N", "4a", 0.0905, 0.6184, 0.3694]], "relaxed_in": "r²SCAN", "starting_structure": "a calculated one from the Open Quantum Materials Database"}, "ground_state": {"method": "r²SCAN", "program": "our DFT code", "energy_above_hull_meV_per_atom": 10, "magnetic_order": "none"}, "notes_on_the_results": {"notes": ["Aligned by the mean electrostatic potential, HSE06's valence-band top lies 0.64 eV below r²SCAN's, and its conduction-band bottom 0.32 eV above r²SCAN's, whose gap is 1.72 eV with the supercell's settings. Unless it is said below, a deep level stays put while those edges move, so its depth changes by that edge's shift.", "At the level (0/−1) the hole is localised on a single N (one with 3 Ga and 1 Li neighbours). Its energy is taken from the orbital that it empties, in the distorted cell with that orbital filled, since r²SCAN would spread it out, and moves with the valence-band top from r²SCAN to HSE06. It isn't known whether the defect can turn positive, since no starting structure put a second hole into the first one's distortion.", "At a charge of −1, it has 3 O at 1.96 to 2.01 Å and 1 N at 2.02 Å, where Zn had 1 N at 1.97 Å and 3 O at 1.99 to 2.03 Å. At a charge of 0 the defect has the localised hole. 61% of its orbital is on one N, with 6% on another N nearby. The first N's 3 bonds to Ga, of 1.89 Å, lengthen by 0.05 Å, and its bond to Li, of 2.02 Å, lengthens by 0.33 Å. The N moves 0.20 Å relative to those neighbours.", "By these energies the crystal can't form from N₂ and O₂ at 1000 K and 1 bar (−1.03 eV for N and −1.10 eV for O), so the growth that needs the least of those gases is taken, whether or not it is the best.", "At a charge of 0 the defect can capture an electron from the conduction-band bottom, which frees 1.78 eV. The atoms then move, by 1.8 amu^½ Å in mass-weighted distance, and give 0.72 eV to phonons, so the emission peaks at 1.06 eV. Of that relaxation, 0.21 eV is the correction for the cell's size, mostly for the ions' polarisation beyond it. The motion and its forces are only those within the cell. By the forces that set off that motion, the phonons' mean energy is 54 meV, and so the Huang–Rhys factor is 13. That makes the band 0.47 eV wide at half its height in the cold, and 0.53 eV at 300 K. The two states' parabolas cross 0.39 eV up, which is the classical barrier to capture without light. Any error in HSE06's gap passes into these energies. Stiff modes rule the phonons' mean energy, so the Huang–Rhys factor is a lower bound. In our tests in GaN, this method's emission peaks were 0.15 to 0.9 eV too low.", "With the Fermi level at the valence-band top, the formation energy is 4.92 eV at a charge of +1. By these runs that charge is never stable, and in a larger cell the defect may not keep it.", "Only the nearest neighbours are listed, so longer bonds may be left out. HSE06 often makes so wide a gap too narrow, by a few tenths of an eV or, in the widest, by over 2 eV, so levels may lie further from one edge or both than is given, and one just inside the true gap may be missed. The edges' error also passes into the formation energies of charged states, and of those with a shallow or localised carrier.", "The remaining notes are on the crystal's structure and ground state.", "The crystal lies 10 meV per atom above another structure of this formula, one from our own calculations in space group P3m1."]}, "run_times": {"this_property": ["Our DFT code, r²SCAN single point (16 atoms, 48 k-points): 11 s on 4 vCPUs (AMD EPYC).", "Our DFT code, HSE06 single point (16 atoms, 54 k-points): 50 s on 16 vCPUs (AMD EPYC).", "Our DFT code, r²SCAN single point with band energies (16 atoms, 108 k-points, bands at 4 k-points): 19 s on 4 vCPUs (AMD EPYC).", "Our DFT code, r²SCAN DFPT Γ-point phonons, permittivity and Born charges with their ground state (16 atoms, 96 k-points, further k-points of its own for the field's response): 70 s on 16 vCPUs (AMD EPYC).", "pydefect, finite-size charge corrections, 14 runs: 2 to 3 s each on 4 vCPUs (AMD EPYC), summing to 35 s.", "Its runs, timed or not, include those on the perfect crystal, and any on an element, but not those behind its hull of competing phases."]}}